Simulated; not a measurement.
{"formula": "YRh3O6", "space_group": "Cmmm", "property": "surface energy and work function", "of": {"face": "(1 0 0)", "terminations": ["2 O, with 2 Rh at 0.34 Å beneath it as cut", "YRhO2, with 2 O at 1.44 Å beneath it as cut"]}, "method": {"name": "r²SCAN on a slab", "program": "dft", "known_error": "In our r²SCAN tests on four faces of Fe and Ni, work functions were 0.25 to 1.0 eV too low, and Fe's mean surface energy matched measurement; other magnets' are untested."}, "notes": ["The slab was started in the crystal's magnetic order, and no other was tried at the face.", "The surface stress is rough: in our test on one face of a metal, it went from 0.8 to 1.9 N/m with the mesh and the thickness.", "The moments are sizes, for each element's outermost atoms, however deep those lie. Each is within a sphere whose radius is about 0.4 of its atom's shortest bond, so a change in that bond at the face changes the value by that alone.", "The cut breaks 12.2 Rh–O (1.95 to 2.02 Å) and 6.1 Y–O (2.50 Å) bonds per nm², for the two new faces together.", "The slab's two sides differ, so its energy and stress are their means, and any pair of numbers is in the order of the terminations.", "The slab is bare and stoichiometric. A learned potential (PET-OMat) chose its cut and starting positions, from which r²SCAN relaxed it, with its middle held. A reconstruction may have been missed, and no other thickness was tried.", "The remaining notes are on the crystal's structure and ground state.", "Without a U, r²SCAN can turn an insulating oxide or halide with moments into a metal.", "r²SCAN can give a metal moments that are too large, or that the real one lacks, and can choose the wrong order."], "caution": "The crystal's structure or ground state is in some doubt; see the notes after the results.", "structure": {"cell": {"a": 7.114, "b": 10.032, "c": 3.256}, "sites": [["Y", "2a", 0, 0, 0], ["Rh", "2b", 0.5, 0, 0], ["Rh", "4f", 0.25, 0.25, 0.5], ["O", "4j", 0, 0.1547, 0.5], ["O", "8p", 0.2021, 0.3685, 0]], "relaxed_in": "r²SCAN", "starting_structure": "a calculated one from the Alexandria database", "slab": {"atoms": 120, "thickness_A": 10.7, "surface_cell": {"a": 10.03, "b": 13.02, "gamma": 90.0}}}, "values": {"mean_surface_energy_J_per_m2": 1.82, "work_function_eV": [5.46, 4.56], "mean_tensile_surface_stress_averaged_over_directions_N_per_m": 1.2, "outer_atoms_move_out_from_slab_middle_A": [{"O": 0.01}, {"O": 0.04, "Y": -0.23, "Rh": -0.06}], "moment_within_spheres_of_topmost_atoms_μB": [{"Rh": 0.04}, {"Rh": 0.14}], "their_moment_within_spheres_in_the_crystal_μB": [{"Rh": 0.04}, {"Rh": 0.7}]}, "ground_state": {"method": "r²SCAN", "program": "dft", "energy_above_hull_meV_per_atom": 40, "magnetic_order": "antiferromagnetic"}, "notes_on_the_results": {"notes": ["The remaining notes are on the crystal's structure and ground state.", "A non-collinear magnetic order, of which none was calculated, is likely to be lower.", "In its magnetic order, a distortion shifts atoms by up to 0.03 Å, which is averaged out in the structure that is given.", "The ground state leaves out spin–orbit coupling, which is strong on Rh, and can change or remove the moments, and with them the order and any gap."]}, "run_times": {"this_property": ["The learned potential PET-OMat, first guess at the structure, which DFT may not use (40 atoms): 12 s on 4 vCPUs (AMD EPYC).", "The learned potential PET-OMat, screening and relaxations of candidate slabs, 5 runs: from 6 s (at most 96 atoms) to 5.8 min (at most 142 atoms, 3 faces) on 16 vCPUs (AMD EPYC), summing to 18 min.", "r²SCAN relaxation in a fixed cell, 5 runs (spin-polarised, cell with vacuum): from 1.8 min (40 atoms, 36 k-points, 5 steps) to 16 min (80 atoms, 18 k-points, 7 steps) on 16 vCPUs (Intel Xeon), summing to 37 min.", "r²SCAN single point, 8 runs (spin-polarised): from 90 s (40 atoms, 81 k-points, cell with vacuum) to 22 min (120 atoms, 30 k-points, cell with vacuum) on 16 vCPUs, summing to 56 min.", "Together these used 30 vCPU-hours.", "These runs were for 5 cuts of its faces together."]}}